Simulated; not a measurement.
{"series": "Pairs of an interstitial H with a defect on a site of Zn in zinc-blende ZnSe, at the charge +2", "what_changes": "the partner", "about": "These values are gathered from the members' own records, and the series may have further members that aren't given here. A pair of members is compared in the methods that have both. The methods disagree on it if two put it in opposite orders, each by more than any stated margin, and it's otherwise too close to tell if one is within that margin. Signs are counted likewise. A percentage is null where the mean size is within the margin. Agreement between methods doesn't show that they're right.", "quantities": [{"quantity": "the relaxation volume with the Fermi level tied to the conduction band's edge, in Å³", "methods_and_checks": ["Plane-wave PAW DFT, from supercells' stresses, with each method on its own lattice. Against measurements, and as a share of their mean size, HSE06 missed the volumes of 12 dopants in Si, Ge, GaAs and diamond by 20% on average, the pressure shifts of 16 levels in Si, Ge, GaAs and InP by 19%, and the traceless dipoles of 6 defects in Si and diamond by 26%, with every clear sign right. Most of those levels' shifts are largely the band's own. No other host was checked, and so no oxide or nitride."], "members": [{"member": "Al on a site of Zn", "note": "In the search this pair lay above its separated parts at every Fermi level, so it isn't bound, and would last only while they can't move.", "HSE06": 44.6, "DD-r²SCAN": 43.4, "r²SCAN": 42.7}, {"member": "In on a site of Zn", "note": "In the search this pair lay above its separated parts at every Fermi level, so it isn't bound, and would last only while they can't move.", "HSE06": 54.8, "DD-r²SCAN": 53.3, "r²SCAN": 52.8}], "agreement": {"margin": 0.7, "all methods": {"on_each_member's_sign": {"agree": 2, "disagree": 0}, "on_each_pair's_order": {"agree": 1, "disagree": 0}}, "DD-r²SCAN against HSE06": {"on_each_member's_sign": {"agree": 2, "disagree": 0}, "on_each_pair's_order": {"agree": 1, "disagree": 0}, "mean_difference": -1.35, "mean_absolute_difference_as_percent_of_the_mean_size": 2.7, "mean_absolute_difference_in_changes_between_members_as_percent_of_their_mean_size": 2.9}, "r²SCAN against HSE06": {"on_each_member's_sign": {"agree": 2, "disagree": 0}, "on_each_pair's_order": {"agree": 1, "disagree": 0}, "mean_difference": -1.95, "mean_absolute_difference_as_percent_of_the_mean_size": 3.9, "mean_absolute_difference_in_changes_between_members_as_percent_of_their_mean_size": 1.0}}}]}